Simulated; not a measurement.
{"formula": "LaMg2NbN4", "space_group": "Pmn2_1", "property": "doping limits", "method": {"name": "r²SCAN supercells of the charged native defects, at one k-point, corrected for their size, and set against HSE06's band edges", "program": "VASP 6.6.1, with our DFT code for the band edges and the permittivity, and pydefect 0.10.1 for the correction", "known_error": "Where two crystals' limits differed by 0.75 eV or more, the one with the lower value had reached the higher measured carrier density in 26 of 26 p-type pairs, mostly against three oxides, and 36 of 47 n-type ones, and in wide gaps the limits can be too hopeful by 0.7 eV or more."}, "notes": ["The limits are from vacancies of La, Mg, Nb and N; interstitial La, Mg, Nb and N; the antisites N on La, N on Mg, N on Nb, La on N, La on Mg, Mg on N, Nb on N, Nb on La, Nb on Mg, La on Nb, Mg on La and Mg on Nb. Net charges are in brackets, with any spin. With its electrons paired, each is taken at its usual charges, or, if it has none, at growing charges of both signs, up to one that is too great for it, and beyond 4 only as far as its ions' full charges lead. Unpaired electrons are tried where one of those states has a level for them. A listed state needn't be the defect's stable one anywhere in the gap, and at a high charge may include carriers that the host traps beside it. The supercell has 64 atoms, and its images lie 10.9 Å apart. There, at one mean-value k-point, away from Γ, VASP relaxed 214 defect structures with PBEsol, and then, with r²SCAN, each defect's best at each charge that it held. A relaxation stops, often at its first step in the second functional, once it is predicted to gain under 4 meV more in the first or 8 meV in the second, and that gain is counted. One that runs out of steps may have up to 50 meV left. The size correction (after Kumagai and Oba) uses a static permittivity of 11.6 to 15.5 by axis.", "A limit is the Fermi level at which the first of these native defects costs nothing, and says nothing of whether a dopant dissolves or is shallow.", "The remaining notes are on the crystal's structure and ground state.", "The gap in r²SCAN is typically 20 to 30% too narrow, by our tests."], "caution": "Some of these results are doubtful; see the notes after them.", "structure": {"cell": {"a": 7.4, "b": 5.938, "c": 5.465}, "sites": [["La", "2a", 0, 0.1776, 0], ["Mg", "4b", 0.2493, 0.3316, 0.4846], ["Nb", "2a", 0, 0.8056, 0.4797], ["N", "2a", 0, 0.1352, 0.5322], ["N", "2a", 0, 0.786, 0.1245], ["N", "4b", 0.2162, 0.6608, 0.6055]], "relaxed_in": "r²SCAN", "starting_structure": "a calculated one from the Alexandria database"}, "values": {"host_band_gap_eV": 3.5, "p_type_limit_above_valence_band_eV": 1.28, "n_type_limit_below_conduction_band_eV": 0.38, "growth_for_these_limits": "the best for each doping"}, "ground_state": {"method": "r²SCAN", "program": "our DFT code", "energy_above_hull_meV_per_atom": 10, "magnetic_order": "none"}, "notes_on_the_results": {"notes": ["Aligned by the mean electrostatic potential, HSE06's valence-band top lies 0.52 eV below r²SCAN's, and its conduction-band bottom 0.13 eV above r²SCAN's, whose gap is 2.85 eV with the supercell's settings. HSE06 can make a gap this wide too narrow, and both limits too hopeful. In our tests the limits were up to 0.7 eV too hopeful in main-group oxides and nitrides, and the gaps fell shortest in salts, while those of titanates and a tantalate were about right. The chemical potentials are bounded by the crystal's competing phases, calculated in our DFT code with r²SCAN at 0 K, and by N₂ at 1000 K and 1 bar, with free energies from CODATA and the NIST-JANAF tables. Any lower form of its own formula is ignored. These energies put the crystal 10 meV per atom above its competing phases of other formulas, which is within the functional's error, so it is taken as level with them, which narrows the chemical potentials' range or fixes them.", "p-type limit: 1.28 eV, counted from the valence-band top into the gap. With the Fermi level there, La on Mg (+) costs nothing. This is with chemical potentials, counted from the elements at 0 K, of −2.03 eV for La, −0.85 eV for Mg, −2.66 eV for Nb and −1.03 eV for N, in equilibrium with N₂ gas at 1000 K and 1 bar, solid LaN from our own calculations, solid Mg₂NbN₃ from the Materials Project and solid Mg₃N₂ from the Materials Project. The limit depends on how stable solid LaN really is, for which only a predicted structure was used.", "In that growth, with the Fermi level at the valence-band top, the formation energies, in the order in which the donors would pin it, are −1.28 eV for La on Mg (+), −3.27 eV for Nb on Mg (3+), −1.67 eV for interstitial Mg (2+), −1.48 eV for Nb on La (2+), −2.62 eV for Mg on N (5+), −1.01 eV for Nb on Mg (2+, spin 1/2), −0.91 eV for the N vacancy (2+, spin 1/2), −1.80 eV for Mg on N (4+, spin 1/2), −1.67 eV for La on N (4+), −1.21 eV for interstitial La (3+), −1.84 eV for La on N (5+, spin 1/2), −1.03 eV for the N vacancy (3+), −2.03 eV for La on N (6+), −1.00 eV for Mg on N (3+), −1.15 eV for interstitial Nb (5+), −0.69 eV for interstitial Nb (4+, spin 1/2), −1.02 eV for Nb on N (6+), −0.83 eV for Nb on N (7+, spin 1/2), −0.48 eV for Nb on N (5+, spin 1/2), −0.73 eV for Nb on N (8+), 0.40 eV for Nb on N (4+), 0.33 eV for La on N (3+, spin 1/2), 0.13 eV for the N vacancy (+), 0.94 eV for Mg on N (2+, spin 1/2), 1.08 eV for interstitial N (2+, spin 1/2), 1.72 eV for interstitial N (3+), 1.16 eV for interstitial La (2+, spin 1/2), 2.27 eV for N on Mg (3+), 2.28 eV for Nb on N (3+, spin 1/2), 1.00 eV for Nb on La (+, spin 1/2), 2.78 eV for La on N (2+, spin 1), 1.50 eV for interstitial N (+, spin 1), 6.32 eV for N on Nb (4+), 5.26 eV for N on Nb (3+, spin 1/2), 3.52 eV for N on Mg (2+, spin 1/2), 5.63 eV for N on La (3+, spin 1/2), 4.16 eV for Nb on N (2+), 4.23 eV for N on Nb (2+, spin 1), 5.86 eV for N on La (2+), 3.39 eV for Mg on N (+, spin 1), 4.52 eV for N on Mg (+), 4.71 eV for N on Nb (+, spin 1/2), 5.49 eV for La on N (+, spin 1/2), 6.53 eV for Nb on N (+, spin 1/2) and 6.72 eV for N on La (+, spin 1/2). Where a defect costs more at a greater charge, by these energies it never takes that charge with the Fermi level in the gap. La on Mg (+) has 4 N at 2.35 to 2.43 Å, where Mg had 4 N at 2.08 to 2.20 Å.", "n-type limit: 0.38 eV, counted from the conduction-band bottom into the gap. With the Fermi level there, Mg on La (−) costs nothing. This is with chemical potentials, counted from the elements at 0 K, of −1.06 eV for La, −0.20 eV for Mg, −1.04 eV for Nb and −2.00 eV for N, in equilibrium with solid LaN from our own calculations, solid Mg₂NbN₃ from the Materials Project, solid Mg₃N₂ from the Materials Project and solid MgNb₂N₃ from our own calculations. The limit depends on how stable solid LaN and solid MgNb₂N₃ really are, for which only a predicted structure was used.", "In that growth, with the Fermi level at the conduction-band bottom, the formation energies, in the order in which the acceptors would pin it, are −0.38 eV for Mg on La (−), −0.61 eV for Mg on Nb (3−), 0.09 eV for La on Nb (2−), 0.57 eV for the Mg vacancy (2−), 1.32 eV for the La vacancy (3−), 1.36 eV for interstitial N (3−), 2.56 eV for N on Mg (5−), 1.09 eV for Mg on Nb (2−, spin 1/2), 2.03 eV for the N vacancy (3−), 3.78 eV for the Nb vacancy (5−), 1.54 eV for the N vacancy (2−, spin 1/2), 3.17 eV for N on Mg (4−, spin 1/2), 2.79 eV for N on Mg (3−), 2.08 eV for interstitial N (2−, spin 1/2), 4.59 eV for the Nb vacancy (4−, spin 1/2), 7.25 eV for N on Nb (6−), 4.90 eV for N on La (4−), 6.71 eV for N on Nb (5−, spin 1/2), 1.54 eV for the N vacancy (−, spin 1), 4.86 eV for Mg on N (3−), 5.00 eV for N on La (3−, spin 1/2), 7.08 eV for N on Nb (4−), 1.79 eV for interstitial N (−), 7.42 eV for La on N (4−, spin 1), 7.46 eV for Nb on N (4−), 3.97 eV for the La vacancy (2−, spin 1/2), 4.08 eV for N on Mg (2−, spin 1/2), 2.21 eV for La on Nb (−, spin 1/2), 6.89 eV for Nb on N (3−, spin 1/2), 6.92 eV for N on Nb (3−, spin 1/2), 7.01 eV for La on N (3−, spin 1/2), 4.74 eV for Mg on N (2−, spin 1/2), 5.83 eV for N on La (2−, spin 1), 6.47 eV for Nb on N (2−), 7.13 eV for La on N (2−), 3.67 eV for the Mg vacancy (−, spin 1/2), 7.79 eV for N on Nb (2−), 4.17 eV for Mg on N (−), 6.43 eV for Nb on N (−, spin 1/2), 6.86 eV for La on N (−, spin 1/2), 7.28 eV for N on Mg (−), 7.59 eV for N on La (−, spin 1/2) and 7.85 eV for N on Nb (−, spin 1/2). Where a defect costs more at a greater charge, by these energies it never takes that charge with the Fermi level in the gap. Mg on La (−) has 4 N at 2.18 to 2.36 Å, where La had 4 N at 2.38 to 2.57 Å.", "N on La (4+) is left out, since it doesn't hold that charge here, and takes electrons from the valence band or from distant atoms. N on La (6−), N on La (5−), N on Nb (8−), N on Nb (7−) and La on N (5−) are left out, since each doesn't hold that charge here, and gives electrons to the conduction band or to distant atoms. Whether a defect holds a charge was tested only in PBEsol or r²SCAN, so a state that is left out might be held with the Fermi level between r²SCAN's band edge and HSE06's. A hole or an electron in a wide orbital that is made of a band's own states is taken to move with that band's edge from r²SCAN to HSE06. The formation energies above include that change, which is 0.52 eV for the La vacancy (2−, spin 1/2), 0.52 eV for the Mg vacancy (−, spin 1/2), 0.26 eV for La on N (2−), 0.13 eV for La on N (4−, spin 1), 0.13 eV for La on N (−, spin 1/2), 0.13 eV for La on N (3−, spin 1/2), 0.26 eV for Nb on N (4−) and 0.13 eV for Nb on N (3−, spin 1/2)."]}, "run_times": {"this_property": ["Our DFT code, r²SCAN single point (16 atoms, 36 k-points): 10 s on 4 vCPUs (AMD EPYC).", "Our DFT code, HSE06 single point with band energies (16 atoms, 54 k-points, bands at 2 k-points): 1.7 min on 16 vCPUs (Intel Xeon).", "Our DFT code, r²SCAN single point with band energies (16 atoms, 72 k-points, bands at 4 k-points): 28 s on 4 vCPUs (Intel Xeon).", "Our DFT code, r²SCAN DFPT Γ-point phonons, permittivity and Born charges with their ground state (16 atoms, 36 k-points, further k-points of its own for the field's response): 41 s on 16 vCPUs (Intel Xeon).", "pydefect, finite-size charge corrections, 311 runs: 2 to 5 s each on 4 vCPUs, summing to 14 min.", "Its runs, timed or not, include those on the perfect crystal, and any on an element, but not those behind its hull of competing phases."]}}